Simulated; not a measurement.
{"formula": "Sr4Sn4O11", "space_group": "P1", "property": "Pockels effect", "method": {"name": "r²SCAN perturbation theory for χ⁽²⁾, the Raman tensors, the Born charges and the vibrations at Γ, in a clamped cell at 0 K and at low optical frequency", "program": "The DFT code, with our own scripts for combining those by Veithen, Gonze and Ghosez's formula", "known_error": "In our tests on three crystals whose gaps in r²SCAN are under 1.5 eV, CdSe's r was 0.9 times the measured one, GaAs's 1.4 times, and CuCl's had the wrong sign."}, "notes": ["r is in Voigt's notation, with x along a and z along c. Symmetry gives the entries that aren't listed, and all change sign in the inverted crystal.", "Each largest value is over all polarisations of the light and directions of the field. The field's sense, which isn't given, is the one that makes r positive, and its parts' signs follow that.", "A field E changes the refractive index n by −n³rE/2.", "A direction in square brackets is a lattice vector's.", "The electrons' and the ions' parts are given for the six largest entries only.", "Where a cation has a lone pair, as Pb, Bi and Sn can, r²SCAN can greatly overstate the polar distortion, as it did in PbTiO₃ and Sn₂P₂S₆.", "The values leave out spin–orbit coupling.", "The remaining notes are on the crystal's structure and ground state.", "The gap of an oxide of Zn, Cd, In or tetravalent Sn in r²SCAN is often half the real one."], "values": {"largest_r_pm_per_V": 71.1, "largest_n3r_pm_per_V": 878, "largest_n3r_over_the_permittivity_along_the_field_pm_per_V": 31.6, "of_the_largest_r": {"light_polarised": "along [1 −1 0]", "field": "at θ = 83° from z and φ = 130° from x", "electrons_part_pm_per_V": 12.5, "ions_part_pm_per_V": 58.6, "clamped_permittivity_along_the_field": 28.7, "vibrations_that_give_most": [{"frequency_cm-1": 70, "part_pm_per_V": 14.1, "kinetic_energy": "43% on Sr, 39% on O and 18% on Sn"}, {"frequency_cm-1": 77, "part_pm_per_V": 9.36, "kinetic_energy": "65% on Sr and 29% on O"}, {"frequency_cm-1": 190, "part_pm_per_V": 7.69, "kinetic_energy": "50% on O, 33% on Sn and 18% on Sr"}]}, "of_the_largest_n3r_over_the_permittivity": {"light_polarised": "at θ = 89° from z and φ = 130° from x", "field": "at θ = 85° from z and φ = −33° from x", "refractive_index": 2.311, "r_pm_per_V": 66.9, "electrons_part_pm_per_V": 12.3, "ions_part_pm_per_V": 54.6, "clamped_permittivity_along_the_field": 26.1, "vibrations_that_give_most": [{"frequency_cm-1": 70, "part_pm_per_V": 10.3, "kinetic_energy": "43% on Sr, 39% on O and 18% on Sn"}, {"frequency_cm-1": 77, "part_pm_per_V": 8.7, "kinetic_energy": "65% on Sr and 29% on O"}]}, "r_pm_per_V": {"r12": 39.5, "r21": -38.6, "r22": 32.1, "r11": -25.4, "r62": -18.2, "r61": 13.4, "r23": 7.95, "r13": 5.26, "r32": 4.56, "r31": -3.67, "r33": 3.21, "r63": -1.47, "r42": 1.31, "r51": 0.95, "r43": -0.9, "r41": -0.63, "r53": 0.58, "r52": 0.16}, "electrons_parts_pm_per_V": {"r12": 5.26, "r21": -8.45, "r22": -4.37, "r11": 1.4, "r62": -8.53, "r61": 5.28}, "ions_parts_pm_per_V": {"r12": 34.2, "r21": -30.2, "r22": 36.5, "r11": -26.8, "r62": -9.71, "r61": 8.12}, "refractive_indices_for_light_polarised": {"at θ = 4° from z and φ = −147° from x": 2.132, "at θ = 86° from z and φ = 34° from x": 2.301, "at θ = 90° from z and φ = −56° from x": 2.311}}, "structure": {"cell": {"a": 5.747, "b": 5.7, "c": 8.214, "alpha": 89.32, "beta": 90.28, "gamma": 88.17}, "sites": [["Sr", "1a", 0, 0, 0], ["Sr", "1a", 0.005, 0.0402, 0.4917], ["Sr", "1a", 0.5056, 0.5621, 0.4919], ["Sr", "1a", 0.5125, 0.5194, 0.0011], ["Sn", "1a", 0.0113, 0.5227, 0.246], ["Sn", "1a", -0.0056, 0.5351, 0.747], ["Sn", "1a", 0.491, 0.0545, 0.7406], ["Sn", "1a", 0.5094, 0.0286, 0.2449], ["O", "1a", 0.0768, 0.531, -0.0051], ["O", "1a", 0.2262, 0.8054, 0.2761], ["O", "1a", 0.2371, 0.7741, 0.7084], ["O", "1a", 0.2952, 0.3114, 0.2906], ["O", "1a", 0.4427, 0.0465, 0.0028], ["O", "1a", 0.5812, -0.0035, 0.4863], ["O", "1a", 0.7291, 0.7407, 0.2074], ["O", "1a", 0.7179, 0.758, 0.7822], ["O", "1a", 0.8205, 0.2385, 0.7722], ["O", "1a", 0.7966, 0.2431, 0.2139], ["O", "1a", 0.9478, 0.5096, 0.4964]], "relaxed_in": "r²SCAN", "starting_structure": "a calculated one from the Open Quantum Materials Database"}, "ground_state": {"method": "r²SCAN", "program": "dft", "energy_above_hull_meV_per_atom": 76, "magnetic_order": "none"}, "notes_on_the_results": {"notes": ["The electrons' response keeps r²SCAN's own gap, which is about 1.5 eV on its k-mesh, though a mesh can miss the band edges. The cell is clamped, as above its acoustic resonances, so the part that a piezoelectric strain adds is left out.", "The product n³r is largest for about the same light and field as r."]}, "run_times": {"this_property": ["r²SCAN DFPT Raman tensors and χ⁽²⁾ with their ground state (19 atoms, 48 k-points, 144-point k-mesh for the density and further k-points of its own for the field's response): 11 min on 16 vCPUs (Intel Xeon).", "r²SCAN DFPT Γ-point phonons, permittivity and Born charges with their ground state (19 atoms, 60 k-points, 210-point k-mesh for the density and further k-points of its own for the field's response): 7.8 min on 16 vCPUs (Intel Xeon).", "Together these used 5.1 vCPU-hours."]}}